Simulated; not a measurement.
{"formula": "C3H10ClN3S", "space_group": "P-1", "property": "electric field gradients and quadrupole couplings", "method": {"name": "r²SCAN+rVV10", "program": "dft", "known_error": "In our tests on 74 crystals, 83 quadrupole couplings of various elements lay typically 10% from the measured ones, and within 25% four times in five, though small ones can be far off."}, "notes": ["The gradients are for atoms at rest. Vzz is the tensor's principal value of largest size. A coupling is the size of eQVzz/h, for the isotope's tabulated quadrupole moment Q (Stone, IAEA, INDC(NDS)-0833, 2021). A site's number counts its element's sites in the structure's order.", "Our tests had no ²H, and no ¹⁴N in a molecule. Where water or a CH₃, NH₃ or NH₄ group turns, a measured coupling is an average, and can be far smaller.", "The remaining notes are on the crystal's structure and ground state.", "In a crystal of molecules, the gap in r²SCAN+rVV10 was typically 35 to 45% narrower than by G₀W₀ in our tests."], "caution": "Some of these results are doubtful; see the notes after them.", "structure": {"cell": {"a": 6.231, "b": 6.228, "c": 8.998, "alpha": 90.98, "beta": 91.37, "gamma": 94.42}, "sites": [["C", "2i", 0.0413, 0.2679, 0.3845], ["C", "2i", 0.1489, 0.7705, 0.229], ["C", "2i", 0.3579, 0.8186, 0.3152], ["H", "2i", 0.0417, 0.8965, 0.2526], ["H", "2i", 0.0278, 0.7486, 0.0125], ["H", "2i", 0.0676, 0.6162, 0.2582], ["H", "2i", 0.2533, 0.9111, 0.0317], ["H", "2i", 0.2651, 0.6418, 0.031], ["H", "2i", 0.3227, 0.8456, 0.4318], ["H", "2i", 0.3756, 0.3367, 0.6107], ["H", "2i", 0.4474, 0.9623, 0.2751], ["H", "2i", 0.4164, 0.4941, 0.3332], ["H", "2i", 0.4316, 0.3751, 0.7945], ["N", "2i", 0.1783, 0.7669, 0.0654], ["N", "2i", 0.2107, 0.295, 0.4461], ["N", "2i", 0.4991, 0.3621, 0.6915], ["S", "2i", 0.189, 0.7673, 0.7049], ["Cl", "2i", 0.3142, 0.2697, 0.0243]], "relaxed_in": "r²SCAN+rVV10", "starting_structure": "a measured one from the Crystallography Open Database"}, "values": {"sites": {"C1": {"Vzz_1e21_V_per_m2": -3.41, "asymmetry": 0.11}, "C2": {"Vzz_1e21_V_per_m2": 3.89, "asymmetry": 0.35}, "C3": {"Vzz_1e21_V_per_m2": 3.8, "asymmetry": 0.39}, "H1": {"Vzz_1e21_V_per_m2": 2.6, "asymmetry": 0.08, "isotope": "2H", "quadrupole_coupling_size_MHz": 0.179, "highest_NQR_line_MHz": 0.138}, "H2": {"Vzz_1e21_V_per_m2": 2.59, "asymmetry": 0.01, "isotope": "2H", "quadrupole_coupling_size_MHz": 0.179, "highest_NQR_line_MHz": 0.134}, "H3": {"Vzz_1e21_V_per_m2": 2.64, "asymmetry": 0.07, "isotope": "2H", "quadrupole_coupling_size_MHz": 0.182, "highest_NQR_line_MHz": 0.14}, "H4": {"Vzz_1e21_V_per_m2": 2.77, "asymmetry": 0.03, "isotope": "2H", "quadrupole_coupling_size_MHz": 0.191, "highest_NQR_line_MHz": 0.145}, "H5": {"Vzz_1e21_V_per_m2": 2.91, "asymmetry": 0.05, "isotope": "2H", "quadrupole_coupling_size_MHz": 0.201, "highest_NQR_line_MHz": 0.153}, "H6": {"Vzz_1e21_V_per_m2": 2.59, "asymmetry": 0.07, "isotope": "2H", "quadrupole_coupling_size_MHz": 0.179, "highest_NQR_line_MHz": 0.138}, "H7": {"Vzz_1e21_V_per_m2": 2.26, "asymmetry": 0.02, "isotope": "2H", "quadrupole_coupling_size_MHz": 0.156, "highest_NQR_line_MHz": 0.118}, "H8": {"Vzz_1e21_V_per_m2": 2.68, "asymmetry": 0.06, "isotope": "2H", "quadrupole_coupling_size_MHz": 0.185, "highest_NQR_line_MHz": 0.142}, "H9": {"Vzz_1e21_V_per_m2": 2.77, "asymmetry": 0.04, "isotope": "2H", "quadrupole_coupling_size_MHz": 0.191, "highest_NQR_line_MHz": 0.145}, "H10": {"Vzz_1e21_V_per_m2": 2.85, "asymmetry": 0.03, "isotope": "2H", "quadrupole_coupling_size_MHz": 0.197, "highest_NQR_line_MHz": 0.149}, "N1": {"Vzz_1e21_V_per_m2": 1.87, "asymmetry": 0.38, "isotope": "14N", "quadrupole_coupling_size_MHz": 0.923, "highest_NQR_line_MHz": 0.781}, "N2": {"Vzz_1e21_V_per_m2": -3.98, "asymmetry": 0.04, "isotope": "14N", "quadrupole_coupling_size_MHz": 1.97, "highest_NQR_line_MHz": 1.5}, "N3": {"Vzz_1e21_V_per_m2": 2.2, "asymmetry": 0.67, "isotope": "14N", "quadrupole_coupling_size_MHz": 1.09, "highest_NQR_line_MHz": 0.997}, "S": {"Vzz_1e21_V_per_m2": 21.5, "asymmetry": 0.06, "isotope": "33S", "quadrupole_coupling_size_MHz": 36.0, "highest_NQR_line_MHz": 18.0}, "Cl": {"Vzz_1e21_V_per_m2": -1.57, "asymmetry": 0.86, "Vzz_axis": "at 77° to the line to its nearest atom, an H", "isotope": "35Cl", "quadrupole_coupling_size_MHz": 3.09, "highest_NQR_line_MHz": 1.73}}}, "ground_state": {"method": "r²SCAN+rVV10", "program": "dft", "energy_above_hull_meV_per_atom": 106, "magnetic_order": "none"}, "notes_on_the_results": {"notes": ["By Löwdin's projections, Cl's p orbital along the axis of Vzz holds 1.93 electrons, and the two across it 1.88 each on average. These counts move charge from anions to cations, so they compare only between sites with like neighbours, and to about 0.03 electron. In our tests an imbalance of under 0.2 electron followed the gradient poorly.", "Where the asymmetry is near 1, Vzz's sign and axis say little."]}, "run_times": {"this_property": ["r²SCAN+rVV10 single point with electric field gradients (36 atoms, 108 k-points): 12 s on 16 vCPUs (AMD EPYC).", "r²SCAN+rVV10 single point (36 atoms, 108 k-points): 14 s on 16 vCPUs (AMD EPYC).", "Together these used 6.9 vCPU-minutes."]}}